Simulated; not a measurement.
{"formula": "BaAgSb", "space_group": "P6_3/mmc", "property": "point defect", "of": {"defect": "interstitial Ba"}, "method": {"name": "HSE06 supercell at one k-point, with the atoms held where r²SCAN+rVV10 left them after a search in PBEsol, and corrected for its size", "program": "VASP 6.6.1, with our DFT code for the band gap and the permittivities, and pydefect 0.10.1 for the correction", "known_error": "This sort of defect wasn't checked systematically, but donors' levels deeper than 0.1 eV were 0.3 eV from measured ones on average, and anion vacancies' 0.5 eV."}, "notes": ["Charges from +2 to −2 were calculated, in a supercell of 48 atoms whose images lie 9.7 Å apart. There, at one mean-value k-point, away from Γ, VASP relaxed twelve defect structures with PBEsol, and then, with r²SCAN+rVV10, the best at each charge that the defect held. A relaxation stops, often at its first step in the second functional, once it is predicted to gain under 4 meV more in the first or 8 meV in the second, and that gain is counted. One that runs out of steps may have up to 50 meV left. The size correction (after Kumagai and Oba) uses a static permittivity of 19 to 20 by axis.", "The study in r²SCAN has these doubts. A charge more negative than 0 would be unusual for this defect, and isn't counted. Its last electrons may be trapped on the host's atoms beside it. Whether a charge more negative than +1 is stable isn't known, since that turns on an energy that this method can't give. The hybrid ran only on its structures, so a level beside a charge of −1 isn't settled here either.", "Only its likeliest places were calculated, so a lower one may have been missed. Only the nearest neighbours are listed, so longer bonds may be left out.", "The remaining notes are on the crystal's structure and ground state.", "With spin–orbit coupling a gap in r²SCAN+rVV10 is usually too narrow, so it needn't be nearer the real one than the gap without."], "caution": "Some of these results are doubtful; see the notes after them.", "structure": {"cell": {"a": 4.843, "c": 9.202}, "sites": [["Ba", "2a", 0, 0, 0], ["Ag", "2c", "1/3", "2/3", 0.25], ["Sb", "2d", "1/3", "2/3", 0.75]], "relaxed_in": "r²SCAN+rVV10", "starting_structure": "a calculated one from the Materials Project"}, "values": {"host_band_gap_eV": 0.51}, "ground_state": {"method": "r²SCAN+rVV10", "program": "our DFT code", "energy_above_hull_meV_per_atom": 0, "magnetic_order": "none"}, "notes_on_the_results": {"notes": ["VASP then ran HSE06 on four of the defect's structures and on the perfect cell, with the atoms held. Those are the states that were stable in r²SCAN or might become so, and the hybrid hasn't tested any other charge. The valence-band top is the perfect cell's highest level, moved by r²SCAN's step from its k-point to the true top, and the gap of 0.5 eV is HSE06's by our DFT code. These values leave out spin–orbit coupling, which narrows the ground state's gap by 0.16 eV.", "As the Fermi level rises through the gap, the defect's charge seems to go from +2 to 0. (+2/0) isn't settled: at a charge of +1, the search for a trapped electron found only one that has at most a quarter of its orbital on any one atom, and whose depth this method can't give. Such a carrier can still be a small polaron that one atom shares with its neighbours. By r²SCAN or r²SCAN+rVV10, with the self-interaction taken out, most that we examined had over two thirds of their orbital on seven atoms. Whatever that state's energy, the charges +2 and 0 cross 0.31 eV above the valence-band top and 0.20 eV below the conduction-band bottom. The charge of 0 may not be stable at all, since the state at a charge of +1 may lie lower. No negative state was found to be stable in the gap (though the crossing (0/−1) lies only 0.11 eV inside the conduction band).", "Counting from the valence-band top, the study from r²SCAN+rVV10's energies, in the same gap, has (+2/0) unsettled at 0.14 eV; (0/−1) at 0.41 eV. Not all of that study's levels are settled.", "At a charge of +2, it has 1 Ag at 3.09 Å, 4 Sb at 3.17 to 3.36 Å and 3 Ba at 3.33 to 3.36 Å, and one Ag atom has moved 1.8 Å away from it. At a charge of 0, it has 2 Ag at 3.14 to 3.82 Å, 3 Ba at 3.21 to 3.31 Å and 4 Sb at 3.27 to 3.34 Å, and one Ag atom has moved 1.5 Å away from it.", "In r²SCAN another spin lay about as low at a charge of 0. The hybrid wasn't run with that spin, so such a charge may be more stable than it seems here.", "The remaining notes are on the crystal's structure and ground state.", "In r²SCAN+rVV10, a gap as narrow as this crystal's is often half the real one, or less."]}, "run_times": {"this_property": ["Our DFT code, r²SCAN single point, 2 runs (6 atoms): 6 s (75 k-points) and 8 s (256 k-points) on 4 vCPUs (AMD EPYC).", "Our DFT code, r²SCAN single point with band energies, 4 runs (6 atoms): from 5 s (144 k-points, bands at 4 k-points) to 11 s (196 k-points, bands at 84 k-points) on 4 vCPUs (AMD EPYC), summing to 30 s.", "Our DFT code, HSE06 single point (6 atoms, 108 k-points): 20 s on 16 vCPUs (AMD EPYC).", "Our DFT code, r²SCAN DFPT Γ-point phonons, permittivity and Born charges with their ground state (6 atoms, 196 k-points, 726-point k-mesh for the density and further k-points of its own for the field's response): 65 s on 16 vCPUs (AMD EPYC).", "pydefect, finite-size charge corrections, 23 runs: 2 to 4 s each on 4 vCPUs, summing to 57 s.", "Its runs, timed or not, include those on the perfect crystal, and the semilocal search for the defect's structures."]}}